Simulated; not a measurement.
{"formula": "ZrNiIrZn", "space_group": "I-4m2", "property": "relaxed structure and formation energy", "method": {"name": "r²SCAN", "program": "dft", "known_error": "On alloys and other crystals with few anions or none in our tests, it missed measured formation enthalpies by 0.05 eV per atom and volumes by 1.5% on average. Its competing phases and elements may have used any of our builds. Put on one zero, their energies agreed within 0.13 meV per atom in nine of ten, but about one magnetic run in fifty ended in another state."}, "notes": ["A learned potential took the relaxation's first steps, and DFT finished it. No distortion of lower symmetry was looked for, except any that an order of spins or orbitals brings, so the crystal may be unstable against one.", "The values with spin–orbit coupling rest on a further run, with no atom moved. All the others leave it out.", "The hull is built from a list of measured and predicted phases of these elements, in the same method. Most of those were relaxed by a learned potential and then loosely by DFT, which in a few left the potential's cell as it was.", "In our tests the cohesive energies of 22 transition metals missed by 0.4 eV per atom on average, and a compound carries its elements' errors in proportion.", "The states at the Fermi level are averaged over about 0.1 eV.", "The formation energy is relative to ω-Zr (lower in r²SCAN than its usual form), ferromagnetic fcc Ni, fcc Ir and hcp Zn.", "Our list of phases has no other structure of this formula, so none was compared."], "values": {"formation_energy_eV_per_atom": -0.574, "energy_above_hull_meV_per_atom": 67, "cohesive_energy_eV_per_atom": 5.31, "band_gap_eV": 0.0, "states_at_fermi_level_per_eV_per_atom": 0.32, "unenhanced_sommerfeld_coefficient_mJ_per_K2_per_mol_of_atoms": 0.74, "density_g_per_cm3": 11.39, "volume_Å3_per_atom": 14.86, "magnetic_order": "none", "formation_energy_with_spin_orbit_eV_per_atom": -0.566, "band_gap_with_spin_orbit_eV": 0.0, "states_at_fermi_level_with_spin_orbit_per_eV_per_atom": 0.32, "dimensions_of_bonding": 3, "is_polar": false, "nearest_neighbours_Å": {"Ni–Zn": 2.71, "Zr–Ir": 2.71, "Zr–Ni": 2.71}, "neighbours": {"Zr": "4 Ni at 2.71 Å, 4 Ir at 2.71 Å and 4 Zn at 2.89 Å [cuboctahedron]", "Ni": "4 Zr at 2.71 Å, 4 Zn at 2.71 Å and 4 Ir at 2.89 Å [cuboctahedron]", "Ir": "4 Zr at 2.71 Å, 4 Zn at 2.71 Å and 4 Ni at 2.89 Å [cuboctahedron]", "Zn": "4 Ni at 2.71 Å, 4 Ir at 2.71 Å and 4 Zr at 2.89 Å [cuboctahedron]"}, "lowest_mixture_of_other_formulas": [{"formula": "ZrIrZn", "space_group": "Cmcm", "share_of_atoms": 0.5, "formation_energy_eV_per_atom": -0.81, "structure_is_from": "Alexandria"}, {"formula": "ZrNi4Zn", "space_group": "F-43m", "share_of_atoms": 0.333, "formation_energy_eV_per_atom": -0.399, "structure_is_from": "the Materials Project"}, {"formula": "ZrIr3", "space_group": "Pm-3m", "share_of_atoms": 0.111, "formation_energy_eV_per_atom": -0.802, "structure_is_from": "the Materials Project"}, {"formula": "NiZn", "space_group": "P4/mmm", "share_of_atoms": 0.056, "formation_energy_eV_per_atom": -0.254, "structure_is_from": "the Materials Project"}], "energy_above_that_mixture_meV_per_atom": 67}, "structure": {"cell": {"a": 4.088, "c": 7.114}, "sites": [["Zr", "2a", 0, 0, 0], ["Ni", "2c", 0, 0.5, 0.25], ["Ir", "2d", 0, 0.5, 0.75], ["Zn", "2b", 0, 0, 0.5]], "relaxed_in": "r²SCAN", "before_relaxation": {"source": "a calculated one from the Alexandria database", "space_group": "I-4m2", "cell": {"a": 4.13, "c": 7.18}, "sites": [["Zr", "2a", 0, 0, 0], ["Ni", "2c", 0, 0.5, 0.25], ["Ir", "2d", 0, 0.5, 0.75], ["Zn", "2b", 0, 0, 0.5]]}}, "notes_on_the_results": {"notes": ["No lower state came from starting with parallel or opposed spins."]}, "run_times": {"relaxation_and_ground_state": ["The learned potential PET-OMat, first guess at the structure, which DFT may not use (4 atoms): 12 s on 4 vCPUs (AMD EPYC).", "r²SCAN single point, 8 runs: from 7 s (4 atoms, 144 k-points, spin-polarised) to 29 s (8 atoms, 288 k-points, spin-polarised, light settings) on 4 vCPUs (AMD EPYC), summing to 1.8 min.", "r²SCAN relaxation (4 atoms, 9×9×9 k-mesh, 4 steps): 11 s on 4 vCPUs (AMD EPYC).", "r²SCAN relaxation (4 atoms, 3,456 k-points, 6 steps): 15 s on 16 vCPUs (AMD EPYC).", "r²SCAN single point with band energies (4 atoms, 800 k-points, bands at 301 k-points): 18 s on 4 vCPUs (AMD EPYC).", "r²SCAN single point with density of states (4 atoms, 14×14×14 k-mesh): 19 s on 4 vCPUs (AMD EPYC).", "r²SCAN+SOC single point with density of states (4 atoms, 14×14×14 k-mesh): 22 s on 16 vCPUs (AMD EPYC).", "Together these used 21 vCPU-minutes."]}}